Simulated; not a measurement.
{"formula": "ZnS", "space_group": "P3m1", "property": "Seebeck coefficient against doping and temperature", "of": {"carriers": "holes"}, "method": {"name": "Boltzmann equation at a constant relaxation time, on r²SCAN's bands with spin–orbit coupling", "program": "The DFT code and BoltzTraP2 26.3.1", "known_error": "In our only tests with gaps over 1 eV in r²SCAN, on three oxides and TiCoSb, whose gaps reach 2.2 eV, it fell short of all 14 measured coefficients, typically by a third. Our checks add no k-points between the lines that a note describes, so a value can occasionally be off by several times what they show, above all where many bands cross near an edge, as in a supercell."}, "notes": ["Each mass is that of one parabolic band with as many holes and the same conductivity or Seebeck coefficient.", "The values without an axis are for grains of all orientations side by side.", "While one sign of carrier conducts, the coefficient depends on how the relaxation time changes with energy, and not on its length. The second set of values has scattering in proportion to the density of states, which in doped crystals missed measurements by more, nearly always falling short, and sometimes had the wrong sign.", "Doping only moves the Fermi level in the static crystal's bands, which is crude at 10²¹ per cm³. Phonon drag and polarons are left out, and whether the crystal can be so doped or so heated isn't calculated.", "The remaining notes are on the crystal's structure and ground state.", "The gap in r²SCAN is typically 20 to 30% too narrow, by our tests."], "caution": "Some of these results are doubtful; see the notes after them.", "values": {"net_doping_per_cm3": [1e+18, 1e+19, 1e+20, 1e+21], "seebeck_coefficient_microvolt_per_K": {"300 K": [565, 369, 191, 65], "600 K": [674, 476, 283, 115], "900 K": [730, 532, 336, 154]}, "seebeck_coefficient_with_scattering_by_density_of_states_microvolt_per_K": {"300 K": [482, 289, 128, 42], "600 K": [604, 407, 220, 79], "900 K": [668, 470, 277, 111]}, "seebeck_coefficient_by_axis_microvolt_per_K": {"a": {"300 K": [564, 368, 190, 66], "600 K": [675, 477, 284, 118], "900 K": [733, 535, 339, 158]}, "c": {"300 K": [null, null, null, null], "600 K": [null, null, null, null], "900 K": [null, null, null, null]}}, "conductivity_over_relaxation_time_1e18_per_ohm_m_s": {"300 K": [0.025, 0.25, 2.4, 23], "600 K": [0.024, 0.24, 2.3, 23], "900 K": [0.023, 0.23, 2.3, 22]}, "conductivity_over_relaxation_time_by_axis_1e18_per_ohm_m_s": {"a": {"300 K": [0.029, 0.29, 2.7, 26], "600 K": [0.027, 0.27, 2.7, 26], "900 K": [0.026, 0.26, 2.6, 26]}, "c": {"300 K": [null, null, null, null], "600 K": [null, null, null, null], "900 K": [null, null, null, null]}}, "fermi_level_below_the_valence_band_top_eV": {"300 K": [-0.1, -0.04, 0.04, 0.19], "600 K": [-0.26, -0.14, -0.01, 0.17], "900 K": [-0.45, -0.27, -0.08, 0.15]}, "conductivity_mass_in_electron_masses": {"300 K": [1.1, 1.1, 1.2, 1.2], "600 K": [1.2, 1.2, 1.2, 1.2], "900 K": [1.2, 1.2, 1.2, 1.3]}, "seebeck_mass_in_electron_masses": {"300 K": [1.7, 1.8, 1.9, 2.2], "600 K": [2.0, 2.0, 2.1, 2.1], "900 K": [2.1, 2.1, 2.1, 2.1]}, "highest_power_factor_over_relaxation_time_1e10_W_per_m_K2_s": {"300 K": 11, "600 K": 30, "900 K": 52}, "doping_at_that_power_factor_per_cm3": {"300 K": 4e+20, "600 K": 7e+20, "900 K": 1e+21}, "seebeck_coefficient_at_that_power_factor_microvolt_per_K": {"300 K": 110, "600 K": 135, "900 K": 154}, "gap_of_these_bands_eV": 2.7}, "structure": {"cell": {"a": 3.81, "c": 24.91}, "sites": [["Zn", "1a", 0, 0, 0], ["Zn", "1a", 0, 0, 0.2504], ["Zn", "1a", 0, 0, 0.6253], ["Zn", "1b", "1/3", "2/3", 0.1251], ["Zn", "1b", "1/3", "2/3", 0.3755], ["Zn", "1b", "1/3", "2/3", 0.7502], ["Zn", "1c", "2/3", "1/3", 0.5004], ["Zn", "1c", "2/3", "1/3", 0.8751], ["S", "1a", 0, 0, 0.0937], ["S", "1a", 0, 0, 0.3442], ["S", "1a", 0, 0, 0.719], ["S", "1b", "1/3", "2/3", 0.2189], ["S", "1b", "1/3", "2/3", 0.4691], ["S", "1b", "1/3", "2/3", 0.8439], ["S", "1c", "2/3", "1/3", 0.594], ["S", "1c", "2/3", "1/3", 0.9688]], "relaxed_in": "r²SCAN", "starting_structure": "a calculated one from the Materials Project"}, "ground_state": {"method": "r²SCAN", "program": "dft", "energy_above_hull_meV_per_atom": 0, "magnetic_order": "none"}, "notes_on_the_results": {"notes": ["The bands have a gap of 2.70 eV, against a gap of 2.72 eV without spin–orbit coupling.", "The sums count the calculated bands' states within 1.2 eV of the band edges, with BoltzTraP2's limit on the Fermi function's argument (fd._FD_XMAX) set to 60. For the second set, our script finds the mean squared velocity at each energy in bins of 0.005 meV, on up to eight randomly shifted k-meshes.", "BoltzTraP2 interpolated the bands from 294 k-points that symmetry leaves distinct, and misses further points near the edges by about 2 meV. The crystal's lattice planes lie up to 24.9 Å apart, so each k-point near a band edge was put on a line of 16 across the zone, at right angles to those planes. As a check, the sums were repeated with lines of half as many, and with a Fourier series that is smoother from one line to the next, each time with other random shifts. That changes the given tables of Seebeck coefficients and conductivities by 5% or less, with a coefficient's size taken as at least 86 μV/K and at most 500. Any that it changes by over 5%, or doesn't give, is null, as is an axis's coefficient wherever its conductivity is. So is any mass or power factor that rests on one, or itself changes by over 10%, or whose best doping isn't settled.", "The highest power factor is sought among the dopings of 10¹⁷ to 10²¹ per cm³ that give the coefficient the carriers' own sign, and leave the Fermi level within 0.5 eV of the gap. At 900 K it is still rising at one of those limits."]}, "run_times": {"this_property": ["r²SCAN+SOC single point with band energies, 5 runs (16 atoms, 36 k-points): from 21 s (bands at 13 k-points) to 93 s (bands at 126 k-points) on 16 vCPUs, summing to 4.5 min.", "BoltzTraP2, band interpolation and Boltzmann transport, 3 runs (16 atoms, 50 bands): from 56 s (154 irreducible k-points) to 3.0 min (294 irreducible k-points) on 4 vCPUs (AMD EPYC), summing to 6.7 min.", "Together these used 99 vCPU-minutes."]}}